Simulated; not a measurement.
{"formula": "Fe2Ni2Ga", "space_group": "R-3m", "property": "magnetic ground state among collinear orders", "method": {"name": "r²SCAN", "program": "dft", "known_error": "On metals of V to Ni other than oxides and halides in our tests, it told rightly whether a magnet has a net moment or is an antiferromagnet in 82 of 96, made strong magnets' net moments 14% too large on average, and gave moments to 13 of 22 that have no magnetic order. Its competing phases and elements may have used any of our builds. Put on one zero, their energies agreed within 0.13 meV per atom in nine of ten, but about one magnetic run in fifty ended in another state."}, "notes": ["The moments are spins alone, and a site's is that within a sphere whose radius is about 0.4 of its atom's shortest bond.", "Moments that are too large can reverse the polarisation's sign, as they do in iron.", "r²SCAN puts the magnetic metals Cr, Fe and Co too low in energy beside many of their compounds, so one that has been made can seem unstable, most of all where that element is among its competing phases.", "In our tests r²SCAN made most magnetic metals' net moments too large, a few by over half. A weak moment can be several times too large, and even a large one may not be real."], "caution": "Some of these results are doubtful; see the notes after them.", "structure": {"cell": {"a": 3.999, "c": 12.624}, "sites": [["Fe", "6c", 0, 0, 0.2019], ["Ni", "6c", 0, 0, 0.3993], ["Ga", "3a", 0, 0, 0]], "relaxed_in": "r²SCAN", "starting_structure": "a calculated one from the Alexandria database"}, "values": {"magnetic_order": "ferromagnetic", "kind_of_order_is_decided_in_this_method": true, "net_moment_μB_per_formula_unit": 6.67, "magnetisation_T": 1.33, "site_moments_μB": {"Fe": 2.86, "Ni": 0.63, "Ga": -0.05}, "spin_polarisation_at_fermi_level_percent": -63, "list_of_orders": [{"order": "parallel spins", "energy_meV_per_magnetic_atom": 0}, {"order": "spins opposed in none of the Fe–Fe pairs at 2.47 Å, none at 3.98 Å and all at 4.03 Å", "energy_meV_per_magnetic_atom": 55}, {"order": "spins opposed in 1/3 of the Fe–Fe pairs at 2.47 Å, all at 3.98 Å and none at 4.03 Å", "energy_meV_per_magnetic_atom": 74}, {"order": "spins opposed in 1/3 of the Fe–Fe pairs at 2.47 Å, none at 3.98 Å and none at 4.03 Å", "energy_meV_per_magnetic_atom": 90}, {"order": "spins opposed in all of the Fe–Fe pairs at 2.47 Å, none at 3.98 Å and none at 4.03 Å", "energy_meV_per_magnetic_atom": 137}]}, "ground_state": {"method": "r²SCAN", "program": "dft", "energy_above_hull_meV_per_atom": 50}, "notes_on_the_results": {"notes": ["By their coarse meshes of k-points, the list's energies can be several meV off.", "The polarisation is averaged over about 0.1 eV, and is negative since it favours the minority spin.", "The crystal's relaxation moved far from the starting structure.", "The crystal's relaxation began in space group C2/m with 5 atoms in the primitive cell, and ended within 0.03 Å of the higher symmetry of space group R-3m.", "This is the lowest state found from 20 collinear starts. The list's distances and energies, per Fe or Ni atom, are from rougher runs with fewer k-points, on the structure relaxed from parallel spins. With the two compared states relaxed and with the full k-points, the best other state lies 50 meV per Fe or Ni atom higher. The list leaves out further states, from +93 up."]}}